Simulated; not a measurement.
{"formula": "Y3Ru2Si4", "space_group": "C2/m", "property": "electric field gradients and quadrupole couplings", "method": {"name": "r²SCAN", "program": "dft", "known_error": "In our tests on 74 crystals, 83 quadrupole couplings of various elements lay typically 10% from the measured ones, and within 25% four times in five, though small ones can be far off."}, "notes": ["The gradients are for atoms at rest. Vzz is the tensor's principal value of largest size. A coupling is the size of eQVzz/h, for the isotope's tabulated quadrupole moment Q (Stone, IAEA, INDC(NDS)-0833, 2021). A site's number counts its element's sites in the structure's order."], "caution": "Some of these results are doubtful; see the notes after them.", "values": {"sites": {"Y1": {"Vzz_1e21_V_per_m2": -1.34, "asymmetry": 0.31}, "Y2": {"Vzz_1e21_V_per_m2": -4.82, "asymmetry": 0.16}, "Ru": {"Vzz_1e21_V_per_m2": 4.83, "asymmetry": 0.49, "Vzz_axis": "at 86° to its shortest bond (to Si)", "isotope": "101Ru", "quadrupole_coupling_size_MHz": 53.7, "highest_NQR_line_MHz": 15.4}, "Si1": {"Vzz_1e21_V_per_m2": -4.21, "asymmetry": 0.92}, "Si2": {"Vzz_1e21_V_per_m2": -4.01, "asymmetry": 0.73}}}, "structure": {"cell": {"a": 10.68, "b": 4.167, "c": 8.008, "beta": 108.56}, "sites": [["Y", "2a", 0, 0, 0], ["Y", "4i", 0.3837, 0, 0.3037], ["Ru", "4i", 0.3154, 0, 0.6435], ["Si", "4i", 0.1037, 0, 0.4089], ["Si", "4i", 0.2779, 0, 0.9218]], "relaxed_in": "r²SCAN", "starting_structure": "a calculated one from the Alexandria database"}, "ground_state": {"method": "r²SCAN", "program": "dft", "energy_above_hull_meV_per_atom": 43, "magnetic_order": "none"}, "notes_on_the_results": {"notes": ["By Löwdin's projections, Ru's d orbitals hold 7.54 electrons, and dxy + dx²−y² − (dxz + dyz)/2 − dz² is +0.09, with z along the axis of Vzz. These counts move charge from anions to cations, so they compare only between sites with like neighbours, and to about 0.03 electron. A positive imbalance makes Vzz more positive, but uneven p orbitals, which aren't counted, often outweigh it.", "At Y1, Y2, Si1 and Si2, a coarser mesh of k-points may change the gradient by up to a quarter, or by 0.04 × 10²¹ V/m² where it is small.", "Where the asymmetry is near 1, Vzz's sign and axis say little."]}, "run_times": {"this_property": ["r²SCAN single point with electric field gradients, 2 runs (9 atoms): 25 s (1,280 k-points) and 35 s (2,800 k-points) on 16 vCPUs (Intel Xeon).", "r²SCAN single point (9 atoms, 576 k-points): 17 s on 16 vCPUs (Intel Xeon).", "Together these used 21 vCPU-minutes."]}}